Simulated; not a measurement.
{"formula": "PtSi", "space_group": "Pnma", "property": "dilute substitutional solute", "of": {"solute": "B", "on_the_site_of": "Si"}, "method": {"name": "r²SCAN supercell, relaxed in a fixed cell and corrected for its strain", "program": "dft", "known_error": "In pure non-magnetic metals, plain r²SCAN missed 22 measured heats of solution by 0.13 eV on average and up to 0.5, 32 changes of volume by 0.6 Å³ and up to 3.8, with transition metals' the worst, and 18 bindings with a vacancy by 0.07 eV and up to 0.2, and all three heats at saturation were 0.3 to 0.7 eV too high; no compound was checked."}, "notes": ["One atom of B took the place of one of Si in a supercell of 64 atoms that repeats every 10.9 Å, and the atoms were relaxed in the fixed cell.", "No site between the atoms was calculated, and B usually prefers one in a metal. Each relaxation kept its starting symmetry, so a lower form with less would have been missed. Zero-point motion and the entropy of vibrations are left out.", "The values leave out spin–orbit coupling."], "values": {"replaces": "Si", "heat_of_solution_from_its_element_eV": 0.9, "chemical_potential_of_the_replaced_atom_for_that_heat_from_its_element_eV": -0.44, "heat_of_solution_at_saturation_eV": 0.9, "change_of_volume_Å3_per_solute_atom": -5.7}, "structure": {"cell": {"a": 5.616, "b": 3.61, "c": 5.95}, "sites": [["Pt", "4c", 0.0069, 0.25, 0.1938], ["Si", "4c", 0.3223, 0.25, 0.9176]], "relaxed_in": "r²SCAN", "starting_structure": "a measured one from the Crystallography Open Database"}, "ground_state": {"method": "r²SCAN", "program": "dft", "energy_above_hull_meV_per_atom": 0, "magnetic_order": "none"}, "notes_on_the_results": {"notes": ["Its heat of solution on Si is 0.90 eV, counted from α-rhombohedral B (space group R-3m). That is for the growth of the host that favours the solute most, with a chemical potential, counted from the element at 0 K, of −0.44 eV for Si, in equilibrium with solid Pt₆Si₅ from the Materials Project. None of the compounds of B that were calculated would form first in that growth, so the heat at saturation is the same. The higher that is, the less dissolves there. The other elements' sites weren't calculated, and may be cheaper.", "Relaxing moves the nearest atoms: 6 Pt by between 0.27 Å inwards and 0.04 Å outwards; 2 Si by 0.02 Å inwards on average. By the cell's stress and the host's bulk modulus, each atom of B would shrink the crystal by 5.7 Å³, or 38% of a mean atom's volume. For the fixed cell's strain, 0.01 eV has been taken off its energy there. No moment was put on the solute."]}, "run_times": {"this_property": ["Choice of a supercell: 3 s on 16 vCPUs (Intel Xeon).", "r²SCAN single point, 3 runs (8 atoms, 1,152 k-points): 19 to 21 s each on 4 vCPUs (AMD EPYC), summing to 59 s.", "r²SCAN single point, 2 runs (64 atoms): 57 s (16 k-points, spin-polarised) and 2.4 min (144 k-points) on 16 vCPUs (AMD EPYC).", "r²SCAN relaxation in a fixed cell, 2 runs (64 atoms, 16 k-points): 43 s (4 steps) and 50 s (6 steps) on 16 vCPUs (AMD EPYC).", "Together these used 83 vCPU-minutes.", "Its runs, timed or not, include those on the perfect crystal, but not any shared ones behind its elements' energies and its competing phases."]}}